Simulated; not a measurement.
{"material": "amorphous Al₀.₇Hf₀.₃O₁.₂N₀.₃ on monolayer MoS₂", "family": "amorphous insulators on monolayer channels", "design": {"channel": "MoS2", "host": "Al", "guest": "Hf", "share": 0.3, "nitrogen": 0.2}, "what": "one periodic stack of amorphous Al₀.₇Hf₀.₃O₁.₂N₀.₃ and monolayer MoS₂, with two interfaces", "formula": "Al37Hf16Mo12H8N17O66S24", "method": "A stack is periodic, with one perfect trigonal prismatic sheet of 12 formula units between the two faces of a film of the insulator. The film was melted and quenched alone by the learned potential PET-MAD, with every mass set to 25 u, and four hydrogens on each face, which extra anions balance (two H₂O in an oxide). Restraints kept it within 21 Å, the anions apart, and each hydrogen on an anion near its face. That potential, with D3's dispersion, laid the sheet on the film and set the stack's height. Then r²SCAN+rVV10 relaxed its atoms for up to about eight steps at Γ, and r²SCAN at one other k-point lined up the sheet and the film's middle by the potentials at their atoms. The insulator's edges are medians over 6 cells of the glass alone, which PET-MAD quenched and r²SCAN relaxed. They are from PBE0 with 1/ε∞ of exact exchange, in one snapshot of PET-MAD's zero-point and 300 K vibrations. The sheet is cut from the 2H crystal, as r²SCAN+rVV10 relaxes that. Its edges are the free sheet's in HSE06, each moved as spin–orbit coupling moves r²SCAN's. The code is our DFT code, but for the crystal, the spin–orbit shifts and the glass's ε∞, which are VASP's.", "check_against_measurements": {"summary": "This method failed its check, against 20 barriers for holes by photoemission on MoS₂ and WS₂ of one or more layers. A change of insulator was 1.31 eV off (root mean square), where 0.5 was allowed and predicting no change gives 1.28. The values were 1.0 eV off, and the worst, one each of TiO₂ and ZnO, 2.5 eV. Three changes of channel on silica were 0.95 eV off, against 0.57. Six conduction edges by internal photoemission were from 0.4 eV too low to 1.4 eV too high. These figures are from before hydrogen was tethered to the anions in the melt. The channel's gap, which the barrier for electrons subtracts, is unchecked, as are the density, the permittivity and the bonds.", "properties": {}}, "caveats": ["The barriers rest on the dipoles of the film's faces, which the potential and the assumed amount of hydrogen set, and the standard errors leave that out. The potential feels no long-range field, and nothing keeps a film unpolarised. So a stack's barriers are for the film's middle, between faces whose own can differ by 2 eV. An insulator that is grown on a sheet may meet it quite differently, and its screening of the sheet's gap isn't included.", "A stack has a gap if r²SCAN gives it over 0.3 eV at its one k-point. The others are averaged in, and the mean is unsound if they are the majority.", "By our own rule, a cell is partly crystallised if its cations' strongest Bragg peak is over half a perfect crystal's. Glassy ones have 0.15 to 0.4 of it, and some lie between.", "The hybrid's gaps of these glasses can miss those of real films by about 2 eV either way. Silica's is 9.9 eV against a measured 8.9 (Afanas'ev and Stesmans, 2000).", "The quick quench leaves defects in some films, such as molecules of water, or silicon with under four anions."], "against_photoemission": "This very pair wasn't compared. In the check's Al₀.₇₁Hf₀.₂₉O₁.₆₅ on multilayer MoS₂, the barrier for holes is 0.25 eV below one group's measured value. Nitrogen moves the valence edge, and this design may miss by another amount.", "this_stack": {"electron_barrier_ev": 2.02, "hole_barrier_ev": 1.245, "r2scan_gap_at_one_k_point_ev": 1.587}, "mean_of_all_stacks": {"electron_barrier_ev": 2.07, "hole_barrier_ev": 1.207, "percent_with_a_gap": 100.0}, "partly_crystallised": false, "strongest_bragg_peak_of_the_cations": 0.215, "closest_pair_across_without_hydrogen": {"atoms": "S–O", "angstrom": 2.85}, "hydrogens_on_no_anion": 0, "oxygens_with_two_or_more_hydrogens": 1, "quench_ps": 13.8, "structure_from_learned_potential": {"lattice_angstrom": [[11.0, 0.0, 0.0], [-5.5, 9.526, 0.0], [0.0, 0.0, 26.144]], "sites_fractional": [["Mo", 0.1727, 0.6706, 0.063], ["S", 0.84, 0.3364, 0.0041], ["S", 0.841, 0.3394, 0.1229], ["Mo", 0.3386, 0.0037, 0.0634], ["S", 0.0075, 0.6703, 0.0027], ["S", 0.0069, 0.6718, 0.1221], ["Mo", 0.1728, 0.1702, 0.0627], ["S", 0.8402, 0.8385, 0.0027], ["S", 0.8399, 0.8359, 0.1219], ["Mo", 0.3393, 0.5035, 0.0632], ["S", 0.0059, 0.1709, 0.0038], ["S", 0.0074, 0.171, 0.1227], ["Mo", 0.5054, 0.8356, 0.0639], ["S", 0.1727, 0.5036, 0.0038], ["S", 0.1734, 0.5048, 0.1227], ["Mo", 0.5056, 0.3368, 0.0627], ["S", 0.174, 0.0044, 0.0031], ["S", 0.17, 0.003, 0.1215], ["Mo", 0.673, 0.6721, 0.0617], ["S", 0.3393, 0.3373, 0.0034], ["S", 0.339, 0.3365, 0.1225], ["Mo", 0.8407, 0.0032, 0.0635], ["S", 0.5046, 0.6702, 0.0035], ["S", 0.5068, 0.6693, 0.1225], ["Mo", 0.6735, 0.171, 0.0641], ["S", 0.3405, 0.8381, 0.004], ["S", 0.3382, 0.8367, 0.1229], ["Mo", 0.8423, 0.5049, 0.0623], ["S", 0.5066, 0.1698, 0.0043], ["S", 0.5051, 0.171, 0.1231], ["Mo", 0.0062, 0.8364, 0.062], ["S", 0.6736, 0.5035, 0.0028], ["S", 0.6756, 0.5078, 0.1195], ["Mo", 0.0068, 0.3378, 0.0635], ["S", 0.6727, 0.0023, 0.0055], ["S", 0.6735, 0.0033, 0.1235], ["O", 0.2589, 0.7338, 0.5702], ["O", 0.3183, 0.9508, 0.3405], ["O", 0.8963, 0.0415, 0.5565], ["O", 0.1209, 0.4238, 0.7713], ["O", 0.3482, 0.0723, 0.6485], ["O", 0.6772, 0.1491, 0.9181], ["Al", 0.2487, 0.6553, 0.4296], ["Al", 0.5557, 0.01, 0.8837], ["Al", 0.9883, 0.7294, 0.3744], ["O", 0.719, 0.1126, 0.4905], ["N", 0.4397, 0.402, 0.618], ["O", 0.8966, 0.2674, 0.3683], ["Al", 0.1172, 0.0227, 0.7745], ["Hf", 0.4034, 0.7967, 0.5184], ["O", 0.2988, 0.5367, 0.6382], ["Al", 0.3656, 0.8548, 0.7231], ["N", 0.8209, 0.4375, 0.8616], ["O", 0.1525, 0.697, 0.2736], ["O", 0.0393, 0.9235, 0.717], ["Al", 0.7446, 0.7656, 0.4043], ["Al", 0.6259, 0.7015, 0.8059], ["O", 0.5318, 0.1806, 0.4951], ["Al", 0.4362, 0.3331, 0.746], ["Hf", 0.9329, 0.6688, 0.5983], ["Al", 0.116, 0.8211, 0.4778], ["Al", 0.3112, 0.2637, 0.3739], ["O", 0.2423, 0.1951, 0.5535], ["O", 0.569, 0.333, 0.6993], ["N", 0.2833, 0.0101, 0.2379], ["Al", 0.4609, 0.5461, 0.6629], ["O", 0.2914, 0.7942, 0.6625], ["O", 0.0982, 0.9666, 0.5005], ["O", 0.4042, 0.456, 0.3788], ["Al", 0.6495, 0.1907, 0.4463], ["Hf", 0.5278, 0.7537, 0.3314], ["O", 0.1389, 0.3841, 0.5508], ["O", 0.2855, 0.1482, 0.7396], ["O", 0.0102, 0.2718, 0.6428], ["O", 0.1282, 0.211, 0.3788], ["O", 0.5657, 0.7345, 0.4062], ["N", 0.5436, 0.4321, 0.4976], ["O", 0.7189, 0.685, 0.7541], ["Al", 0.4737, 0.2584, 0.6425], ["O", 0.1517, 0.4157, 0.3128], ["Al", 0.9056, 0.9157, 0.3216], ["Hf", 0.4252, 0.2137, 0.2568], ["O", 0.5808, 0.827, 0.5483], ["N", 0.3385, 0.6087, 0.4806], ["Hf", 0.0597, 0.0069, 0.5727], ["O", 0.4407, 0.9825, 0.5658], ["Al", 0.4457, 0.7832, 0.8249], ["N", 0.3967, 0.9293, 0.8438], ["Al", 0.1963, 0.8818, 0.2881], ["N", 0.5162, 0.3033, 0.8028], ["Al", 0.1672, 0.5863, 0.3226], ["Al", 0.6813, 0.0322, 0.7686], ["O", 0.0898, 0.4839, 0.4407], ["N", 0.4284, 0.6059, 0.8253], ["O", 0.5613, 0.1993, 0.2983], ["Hf", 0.6328, 0.1478, 0.559], ["O", 0.6544, 0.1223, 0.8229], ["Al", 0.2197, 0.6348, 0.6254], ["Hf", 0.3745, 0.2327, 0.4931], ["O", 0.756, 0.5536, 0.559], ["Al", 0.9677, 0.6304, 0.2886], ["O", 0.8369, 0.4819, 0.7596], ["O", 0.063, 0.1313, 0.7963], ["O", 0.1034, 0.8677, 0.4135], ["N", 0.0023, 0.8116, 0.3096], ["O", 0.1268, 0.8708, 0.5997], ["Al", 0.7783, 0.2575, 0.869], ["O", 0.5346, 0.8409, 0.8926], ["Al", 0.3038, 0.9094, 0.6101], ["O", 0.5861, 0.2859, 0.5906], ["O", 0.973, 0.6744, 0.5053], ["O", 0.8244, 0.4939, 0.2576], ["Al", 0.7651, 0.4345, 0.6957], ["O", 0.6917, 0.6364, 0.8518], ["Al", 0.2137, 0.8383, 0.8237], ["Al", 0.311, 0.5329, 0.7674], ["Hf", 0.0714, 0.0736, 0.4352], ["O", 0.2879, 0.3489, 0.4658], ["O", 0.8797, 0.8295, 0.6035], ["Hf", 0.4612, 0.0941, 0.7861], ["N", 0.5339, 0.0164, 0.7319], ["Al", 0.0137, 0.2345, 0.3351], ["N", 0.2997, 0.1353, 0.4228], ["N", 0.3977, 0.4667, 0.7258], ["N", 0.2874, 0.8333, 0.4587], ["O", 0.4241, 0.6026, 0.2824], ["Al", 0.8378, 0.1449, 0.6724], ["Hf", 0.7, 0.4804, 0.8184], ["O", 0.6188, 0.7093, 0.6508], ["Hf", 0.9801, 0.4828, 0.81], ["O", 0.1327, 0.1238, 0.6394], ["Al", 0.0018, 0.2398, 0.7844], ["O", 0.7036, 0.066, 0.6179], ["O", 0.9355, 0.2851, 0.8387], ["O", 0.5597, 0.9327, 0.3103], ["O", 0.9021, 0.9344, 0.3978], ["O", 0.3094, 0.6751, 0.3656], ["O", 0.8232, 0.6503, 0.4035], ["Al", 0.8891, 0.1734, 0.5185], ["Al", 0.3299, 0.4415, 0.3107], ["O", 0.3508, 0.715, 0.7598], ["N", 0.0054, 0.5742, 0.355], ["O", 0.6946, 0.6878, 0.4693], ["N", 0.3307, 0.277, 0.3041], ["Hf", 0.473, 0.5508, 0.4508], ["O", 0.8169, 0.967, 0.675], ["O", 0.5795, 0.4071, 0.2235], ["O", 0.7783, 0.378, 0.4392], ["Hf", 0.8195, 0.7784, 0.692], ["Al", 0.5124, 0.0482, 0.3327], ["Al", 0.5761, 0.4403, 0.5677], ["O", 0.8564, 0.2916, 0.557], ["Al", 0.9337, 0.4193, 0.3996], ["N", 0.8341, 0.6085, 0.6651], ["Al", 0.3219, 0.9785, 0.4085], ["Al", 0.195, 0.0467, 0.6825], ["O", 0.9502, 0.0797, 0.3008], ["O", 0.8486, 0.1574, 0.743], ["O", 0.8115, 0.3174, 0.6657], ["O", 0.6302, 0.8665, 0.7975], ["Al", 0.1666, 0.4039, 0.4834], ["N", 0.0996, 0.9181, 0.8359], ["O", 0.2609, 0.91, 0.7599], ["O", 0.1245, 0.6623, 0.8335], ["O", 0.0182, 0.2067, 0.4734], ["Hf", 0.7213, 0.8905, 0.6026], ["O", 0.0357, 0.5518, 0.6177], ["Hf", 0.77, 0.5551, 0.4769], ["O", 0.527, 0.0785, 0.4004], ["O", 0.7279, 0.7826, 0.3318], ["Hf", 0.2119, 0.3269, 0.6081], ["Al", 0.9378, 0.3684, 0.6155], ["H", 0.6813, 0.4515, 0.2365], ["H", 0.5845, 0.4486, 0.1901], ["H", 0.7947, 0.404, 0.2738], ["H", 0.2775, 0.9671, 0.2031], ["H", 0.4213, 0.5501, 0.8571], ["H", 0.1221, 0.9843, 0.8661], ["H", 0.9973, 0.8429, 0.8419], ["H", 0.5978, 0.8142, 0.9077]]}, "structure_after_r2scan": {"lattice_angstrom": [[11.0, 0.0, 0.0], [-5.5, 9.526, 0.0], [0.0, 0.0, 26.144]], "sites_fractional": [["Mo", 0.1668, 0.6804, 0.0695], ["S", 0.8325, 0.3448, 0.0101], ["S", 0.8339, 0.3481, 0.1296], ["Mo", 0.3327, 0.014, 0.07], ["S", 0.0009, 0.6803, 0.0092], ["S", 0.0001, 0.6805, 0.129], ["Mo", 0.1665, 0.1804, 0.0697], ["S", 0.8332, 0.8484, 0.0095], ["S", 0.8334, 0.8456, 0.1294], ["Mo", 0.3333, 0.5136, 0.0701], ["S", 0.9993, 0.18, 0.0103], ["S", 0.0007, 0.1809, 0.13], ["Mo", 0.5005, 0.847, 0.0704], ["S", 0.1666, 0.5131, 0.0102], ["S", 0.1665, 0.5141, 0.1297], ["Mo", 0.5004, 0.3475, 0.0698], ["S", 0.1673, 0.0144, 0.0096], ["S", 0.1637, 0.0125, 0.1287], ["Mo", 0.667, 0.6808, 0.069], ["S", 0.3336, 0.3474, 0.0103], ["S", 0.3337, 0.3464, 0.1301], ["Mo", 0.8336, 0.0136, 0.0706], ["S", 0.499, 0.6802, 0.0101], ["S", 0.5011, 0.68, 0.1297], ["Mo", 0.6666, 0.1799, 0.0706], ["S", 0.3347, 0.8482, 0.0101], ["S", 0.3327, 0.8463, 0.1294], ["Mo", 0.8343, 0.5137, 0.0688], ["S", 0.5006, 0.1804, 0.0107], ["S", 0.4988, 0.1812, 0.1305], ["Mo", 0.9997, 0.8466, 0.0689], ["S", 0.6666, 0.5133, 0.0092], ["S", 0.6697, 0.516, 0.1277], ["Mo", 0.9999, 0.3469, 0.07], ["S", 0.6671, 0.0131, 0.0115], ["S", 0.6668, 0.0134, 0.1305], ["O", 0.2595, 0.7284, 0.5675], ["O", 0.3209, 0.9463, 0.3388], ["O", 0.8979, 0.0368, 0.5545], ["O", 0.1207, 0.4225, 0.7701], ["O", 0.3495, 0.0681, 0.646], ["O", 0.6727, 0.1479, 0.9174], ["Al", 0.2521, 0.6514, 0.427], ["Al", 0.5558, 0.0087, 0.8815], ["Al", 0.9898, 0.7266, 0.3724], ["O", 0.7208, 0.1079, 0.4882], ["N", 0.4412, 0.399, 0.6157], ["O", 0.8998, 0.2636, 0.3661], ["Al", 0.118, 0.0248, 0.7721], ["Hf", 0.4056, 0.7926, 0.5165], ["O", 0.2995, 0.5326, 0.6361], ["Al", 0.3713, 0.8516, 0.7202], ["N", 0.8206, 0.435, 0.8594], ["O", 0.1551, 0.694, 0.2713], ["O", 0.0396, 0.9207, 0.7156], ["Al", 0.7461, 0.7615, 0.4018], ["Al", 0.6247, 0.696, 0.8046], ["O", 0.5334, 0.1763, 0.492], ["Al", 0.4382, 0.3307, 0.7441], ["Hf", 0.9334, 0.6652, 0.5968], ["Al", 0.1197, 0.8183, 0.4757], ["Al", 0.3131, 0.2567, 0.3718], ["O", 0.2421, 0.1922, 0.5518], ["O", 0.5691, 0.3287, 0.6969], ["N", 0.2926, 0.0095, 0.2365], ["Al", 0.4615, 0.5421, 0.6611], ["O", 0.296, 0.791, 0.6597], ["O", 0.1052, 0.9656, 0.499], ["O", 0.4055, 0.4492, 0.3762], ["Al", 0.6522, 0.1865, 0.4438], ["Hf", 0.5298, 0.7482, 0.3282], ["O", 0.1396, 0.3802, 0.5486], ["O", 0.287, 0.145, 0.7373], ["O", 0.0095, 0.2667, 0.641], ["O", 0.1303, 0.2056, 0.3769], ["O", 0.5672, 0.729, 0.4029], ["N", 0.5463, 0.4287, 0.4952], ["O", 0.7224, 0.6776, 0.7543], ["Al", 0.4738, 0.2542, 0.64], ["O", 0.1548, 0.4125, 0.3102], ["Al", 0.9087, 0.9131, 0.3192], ["Hf", 0.4297, 0.2165, 0.2537], ["O", 0.5813, 0.8217, 0.5476], ["N", 0.3409, 0.6043, 0.4782], ["Hf", 0.0615, 0.0027, 0.5713], ["O", 0.4422, 0.9785, 0.5634], ["Al", 0.446, 0.7803, 0.8232], ["N", 0.3976, 0.9267, 0.8413], ["Al", 0.1999, 0.8802, 0.2861], ["N", 0.5193, 0.3002, 0.8005], ["Al", 0.1664, 0.5817, 0.3204], ["Al", 0.6838, 0.0281, 0.7673], ["O", 0.0928, 0.4801, 0.4377], ["N", 0.4269, 0.6023, 0.8243], ["O", 0.5638, 0.197, 0.2943], ["Hf", 0.6344, 0.1448, 0.5564], ["O", 0.6553, 0.1172, 0.8219], ["Al", 0.2205, 0.6307, 0.6231], ["Hf", 0.3754, 0.2289, 0.4915], ["O", 0.7585, 0.5486, 0.5567], ["Al", 0.9707, 0.6302, 0.2861], ["O", 0.8368, 0.4758, 0.7577], ["O", 0.0658, 0.1331, 0.7948], ["O", 0.1047, 0.8646, 0.4117], ["N", 0.0064, 0.8104, 0.3074], ["O", 0.1286, 0.8672, 0.5987], ["Al", 0.7769, 0.255, 0.8681], ["O", 0.5348, 0.84, 0.8913], ["Al", 0.306, 0.9056, 0.6079], ["O", 0.5861, 0.2815, 0.5879], ["O", 0.975, 0.6725, 0.5026], ["O", 0.8248, 0.5003, 0.254], ["Al", 0.765, 0.4295, 0.6941], ["O", 0.6873, 0.6316, 0.8519], ["Al", 0.2156, 0.8368, 0.8199], ["Al", 0.3113, 0.53, 0.7657], ["Hf", 0.0727, 0.0685, 0.4335], ["O", 0.2903, 0.345, 0.4638], ["O", 0.8816, 0.8258, 0.6028], ["Hf", 0.4631, 0.0907, 0.7824], ["N", 0.5395, 0.0139, 0.7294], ["Al", 0.0169, 0.2307, 0.3329], ["N", 0.3037, 0.1314, 0.4209], ["N", 0.3996, 0.4645, 0.7244], ["N", 0.291, 0.8293, 0.4559], ["O", 0.4378, 0.5923, 0.2792], ["Al", 0.8365, 0.1412, 0.6712], ["Hf", 0.7008, 0.4803, 0.8164], ["O", 0.6204, 0.7057, 0.65], ["Hf", 0.9796, 0.4799, 0.8084], ["O", 0.1343, 0.1192, 0.6377], ["Al", 0.0018, 0.2395, 0.7835], ["O", 0.7041, 0.0623, 0.6155], ["O", 0.9346, 0.2817, 0.8382], ["O", 0.5567, 0.925, 0.3066], ["O", 0.9038, 0.931, 0.3952], ["O", 0.3116, 0.6674, 0.3624], ["O", 0.8235, 0.6461, 0.4005], ["Al", 0.8914, 0.1695, 0.5168], ["Al", 0.3314, 0.4351, 0.3094], ["O", 0.3542, 0.7126, 0.7579], ["N", 0.0057, 0.5704, 0.3523], ["O", 0.6975, 0.6857, 0.467], ["N", 0.3287, 0.2681, 0.3017], ["Hf", 0.4752, 0.5464, 0.4482], ["O", 0.8156, 0.9632, 0.6741], ["O", 0.575, 0.4341, 0.2302], ["O", 0.7807, 0.3742, 0.4368], ["Hf", 0.818, 0.7721, 0.691], ["Al", 0.5135, 0.0446, 0.3291], ["Al", 0.5782, 0.4372, 0.5656], ["O", 0.8577, 0.2877, 0.555], ["Al", 0.9357, 0.4154, 0.3971], ["N", 0.8345, 0.6045, 0.6635], ["Al", 0.3266, 0.9757, 0.4064], ["Al", 0.1958, 0.0402, 0.6804], ["O", 0.9544, 0.077, 0.2979], ["O", 0.85, 0.1552, 0.7419], ["O", 0.8113, 0.3128, 0.6636], ["O", 0.6318, 0.8618, 0.7959], ["Al", 0.1688, 0.4006, 0.4812], ["N", 0.1061, 0.9216, 0.833], ["O", 0.2661, 0.9069, 0.7562], ["O", 0.1222, 0.6617, 0.83], ["O", 0.0199, 0.2023, 0.4713], ["Hf", 0.7238, 0.8883, 0.6014], ["O", 0.0363, 0.5482, 0.616], ["Hf", 0.7722, 0.5525, 0.4745], ["O", 0.5317, 0.0758, 0.397], ["O", 0.7307, 0.78, 0.3285], ["Hf", 0.2116, 0.3229, 0.6062], ["Al", 0.9385, 0.3644, 0.6137], ["H", 0.679, 0.475, 0.2379], ["H", 0.5515, 0.5083, 0.2334], ["H", 0.7908, 0.4072, 0.2681], ["H", 0.3085, 0.9642, 0.2052], ["H", 0.4202, 0.5478, 0.8564], ["H", 0.133, 0.9892, 0.863], ["H", 0.0036, 0.8484, 0.84], ["H", 0.5981, 0.8122, 0.9053]]}, "definitions": "The barrier for holes is the channel's valence edge less the insulator's, and that for electrons is the insulator's conduction edge less the channel's. By our own rule, the glass's valence edge passes over one filled level for every 20 anions, which in oxides usually puts it 0.2 to 0.7 eV under the highest, and with nitrogen can put it further. Its conduction edge passes over up to as many empty levels that are spread over fewer than ten atoms.", "run_times": ["r²SCAN and HSE06 on the channel in our DFT code, 2 runs (3 to 12 atoms): 8 to 30 s each on 16 vCPUs (AMD EPYC, Intel Xeon).", "melt, quench and vibrations of the glass with PET-MAD, 6 runs (115 atoms): 2,195 to 2,621 s each on 4 vCPUs (AMD EPYC).", "r²SCAN relaxation of the glass in our DFT code, 6 runs (115 atoms): 187 to 512 s each on 16 vCPUs (AMD EPYC, Intel Xeon).", "levels of the glass in our DFT code, once with HSE06 and twice with dielectric-dependent PBE0, 6 runs (115 atoms): 289 to 539 s each on 16 vCPUs (AMD EPYC).", "melt and quench of the film with PET-MAD, 16 runs (144 atoms): 1,880 to 2,794 s each on 4 vCPUs (AMD EPYC).", "relaxation of the sheet on the film with PET-MAD and D3, 16 runs (180 atoms): 492 to 664 s each on 4 vCPUs (AMD EPYC).", "r²SCAN+rVV10 relaxation of the stack in our DFT code, 16 runs (180 atoms): 69 to 248 s each on 16 vCPUs (AMD EPYC, Intel Xeon)."]}